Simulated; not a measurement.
{"fragment": "Ta(HBr)(NH2)Br2", "formula": "TaH3NBr3", "face": "ε-TaN(10-11)", "about": "Part of a network of reactions for the thermal atomic layer deposition of TaN on itself. The slab was cut from the crystal at rev-vdW-DF2's lattice (a = 5.210, c = 2.913 Å), and is 9.2 Å thick, with its lowest 58% of atoms held and N outermost. In rev-vdW-DF2 it had the lowest surface energy of 12 endings with the film's own formula, of 4 low-index faces that aren't polar, each in its smallest cell. In rev-vdW-DF2's tests of this slab with Cl, CO and an adatom, a finer k-mesh than the energies' moved an energy of adsorption by up to 0.02 eV (0.7%), a wider cell (where the site was the same) by 0.006 eV (0.3%), and more held layers by 0.03 eV (1.1%), where the percentages are of those energies' mean size. Vibrations are taken on a rigid slab, so by the reduced mass the stretch of a bond to one of its N, other than H's, can be a quarter or more too low. The film is taken to be this form of the crystal, though it may grow in another, or be amorphous.", "method": "Plane-wave PAW DFT. rev-vdW-DF2 made the structures and vibrations, from starts that learned potentials proposed, and r²SCAN+rVV10, optB88-vdW and RPBE are single points on those structures. optB88-vdW is close kin to rev-vdW-DF2, so their agreement shows little, and RPBE has no dispersion, so it binds large fragments too weakly. A star marks what is adsorbed. Each fragment is alone in its cell on a clean face, where a film that grows is crowded and rough. Energies are electronic, with no zero-point energy unless they say so. The slab is Ta48N48, with its lowest 56 atoms held, in a cell of 1.12 nm² by 27.5 Å, with a dipole correction. Its k-mesh is 2×2 shifted for structures and 3×3 shifted for energies, which are extrapolated from a Gaussian smearing of 0.2 eV. Each energy had a search for lower electronic states. rev-vdW-DF2's also tested for a magnet, and the other methods have spin only where it found one. Free molecules and solids were relaxed in rev-vdW-DF2 too, in cells and meshes of their own, and each method has one cutoff for them and the slab. Atoms count as bonded within 1.22 times the sum of their covalent radii plus 0.1 Å, and hollows of different stacking aren't told apart. Wavenumbers are with the slab held still, so by the reduced mass the stretch of a bond to one of its atoms is too low, by up to about half where that atom is much the lighter.", "search": "The learned potential PET-MAD relaxed 112 starts, which were made by docking it at random sites. It then tried 96 changes to the lowest. Another learned potential relaxed 144 more starts. DFT relaxed 5 of the proposed structures.", "known_errors": ["Against 9 binding energies of H, O and small molecules on Ru, Rh and Ir, derived from measurements, the mean absolute error was 0.33 eV (29% of the mean size) in rev-vdW-DF2, 0.49 (43%) in r²SCAN+rVV10, 0.33 (29%) in optB88-vdW and 0.29 (25%) in RPBE. In rev-vdW-DF2, all of them were too strong. RPBE's error is mostly that of NH₃ and two alkanes, which it binds too weakly or not at all. In rev-vdW-DF2, 7 differences between them of over 0.2 eV (0.61 on average) were 25% off, and 100% had the right sign. So rev-vdW-DF2 missed our pass mark (0.2 eV and 25%, with differences under 50% off and 85% right in sign). Trends between faces are barely tested. No measured case had a halogen, a precursor or a large ligand, or was on Mo or a compound.", "In all 26 whole reactions that were checked against tabulated enthalpies (of metal halides, carbonyls and RuO₄), all four methods put the way from the gaseous precursor to the film too far uphill, by a mean 1.6 to 1.9 eV a molecule (47% to 57% of the mean size). Their spread doesn't show this error, and how it's shared among the steps is unknown.", "A random 75 early fragments were searched again, about three times as hard and from another seed. In rev-vdW-DF2 that found a state over 0.1 eV lower (3% of a mean formation energy) in 6 of them, by at most 0.8 eV. The larger ones among them had had about 50 to 65 starts on PET-MAD, where later ones have 112."], "first_starts_that_became_something_else_on_PET-MAD": {"Ta(NH2)Br3* + H*": 38, "Ta(NH2)Br2* + Br* + H*": 30, "Ta(HBr)(NH2)Br* + Br*": 8, "Ta(NH2)Br2* + HBr*": 7, "others": 16}, "formation_energy_eV": {"reaction": "Ta(solid) + 3 HBr(g) + NH3(g) → Ta(HBr)(NH2)Br2* + 1.5 H2(g)", "rev-vdW-DF2": -5.67, "r²SCAN+rVV10": -6.1, "optB88-vdW": -5.97, "RPBE": -3.8, "range": "2.30 eV, 43% of their mean size (0.43 eV without RPBE)", "signs": "agree"}, "in_rev-vdW-DF2": {"bonded": "Ta to 1 N and 4 Ta; Br to 1 Ta (×2); N to 1 Ta", "bonds_to_the_slab_Å": {"Ta1–N(s)": [2.17], "Ta1–Ta(s)": [2.81, 2.92, 3.07, 3.35], "Br4–Ta(s)": [2.71], "Br5–Ta(s)": [2.68], "N6–Ta(s)": [2.2]}, "own_bonds_Å": {"Ta1–Br2": 2.74, "Br2–H3": 1.47, "Ta1–Br4": 2.73, "Ta1–Br5": 2.7, "Ta1–N6": 2.12, "N6–H7": 1.02, "N6–H8": 1.03}, "bader_charge_e": -0.46, "bader_charges_e": {"Ta1": 1.24, "Br2": -0.15, "H3": 0.14, "Br4": -0.58, "Br5": -0.59, "N6": -1.26, "H7": 0.37, "H8": 0.37}, "work_function_eV": {"clean": 4.28, "with_it": 3.86}, "d_band_centre_of_the_bonded_atoms_when_clean_eV": 0.9, "largest_move_of_a_slab_atom_Å": 0.25, "wavenumbers_cm-1": "38 41 60 68 76 100 106 125 135 143 155 173 257 296 392 443 505 667 745 774 1506 2126 3327 3415", "poses_and_their_eV_above_it_on_the_structures_mesh": [["Ta to 1 N and 4 Ta; Br to 1 Ta (×2); N to 1 Ta", 0.0], ["Ta to 2 N and 4 Ta; Br to 1 Ta; N to 2 Ta", 0.16]], "structure_Å": "Ta1 0.00 0.00 1.31; Br2 2.36 0.46 2.63; H3 2.11 1.86 3.01; Br4 -0.42 -2.56 2.16; Br5 -0.47 2.51 2.18; N6 -2.12 -0.10 1.49; H7 -2.59 0.65 2.00; H8 -2.54 -1.00 1.76; Ta(s) 1.03 0.34 -1.29; Ta(s) -2.33 0.27 -0.67; Ta(s) -0.22 2.83 -0.46; Ta(s) -0.25 -2.26 -0.52; N(s) 1.40 -1.18 0.15"}, "doubts": ["Some of these results are doubtful; see the notes after them."], "notes_on_the_results": {"doubts": ["In DFT 1 of its 5 starts didn't stay whole, and the lowest of those became Ta(HBr)(NH2)Br* + Br*, so this minimum may be a high and short-lived one, whose energy is no guide to how strongly the face binds it."]}, "run_times": ["a search for a fragment's poses with the learned potential PET-MAD (104 atoms): 951 s on 16 vCPUs (Intel Xeon).", "relaxations with a learned potential, and not DFT (104 atoms): 27 s on one shared H100.", "rev-vdW-DF2 relaxation of a slab, 6 runs (96 to 104 atoms): 72 to 615 s each on 16 vCPUs (AMD EPYC, Intel Xeon).", "rev-vdW-DF2 single point on a slab, with a search for lower electronic states, 3 runs (96 to 104 atoms): 88 to 2,613 s each on 16 vCPUs (AMD EPYC, Intel Xeon).", "r²SCAN+rVV10 single point on a slab, with a search for lower electronic states, 2 runs (96 to 104 atoms): 280 to 314 s each on 16 vCPUs (AMD EPYC).", "optB88-vdW single point on a slab, with a search for lower electronic states, 2 runs (96 to 104 atoms): 127 to 128 s each on 16 vCPUs (AMD EPYC, Intel Xeon).", "RPBE single point on a slab, with a search for lower electronic states, 2 runs (96 to 104 atoms): 88 to 103 s each on 16 vCPUs (AMD EPYC, Intel Xeon).", "rev-vdW-DF2 force constants of an adsorbate by finite differences in the DFT code, 2 runs (104 atoms): 686 to 868 s each on 16 vCPUs (AMD EPYC, Intel Xeon)."]}